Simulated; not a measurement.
{"formula": "SrLa2Al2O7", "space_group": "I4/mmm", "property": "point defect", "of": {"defect": "F on O's site", "site": ["O", "2b", 0, 0, 0.5]}, "method": {"name": "r²SCAN supercell at one k-point, searched from several starting structures in PBEsol, relaxed in VASP, given its energies by single points in our DFT code, corrected for its size, and set against HSE06's band edges", "program": "VASP 6.6.1 for the supercells' structures, with our DFT code for their energies, our DFT code for the band edges and the permittivity, and pydefect 0.10.1 for the correction", "known_error": "Twenty donors' levels were 0.15 eV from measured ones on average, but the seven deeper than 0.1 eV were 0.4 off and the worst 1.4; formation energies were 0.5 eV off for Schottky and Frenkel pairs, nearly all in halides, and a like calculation of neutral oxygen vacancies was 0.8 eV off. All those tests but the oxygen vacancies' had VASP's energies for the supercells, and not our DFT code's. The cells weren't relaxed again in our DFT code, which would usually change the energies only slightly."}, "notes": ["Charges from +1 to −1 were calculated, in a supercell of 108 atoms whose images lie 11.3 Å apart. There, at one mean-value k-point, away from Γ, VASP relaxed nine defect structures with PBEsol, and then, with r²SCAN, the best at each charge that the defect held. A relaxation stops, often at its first step in the second functional, once it is predicted to gain under 4 meV more in the first or 8 meV in the second, and that gain is counted. One that runs out of steps may have up to 50 meV left. The size correction (after Kumagai and Oba) uses a static permittivity of 20 to 26 by axis. Of three sites it is on the one that is lowest at a charge of +1, by 0.09 and 0.35 eV in PBEsol. Its other charges were started only there, and on another site its levels may differ.", "The remaining notes are on the crystal's structure and ground state.", "The gap in r²SCAN is typically 20 to 30% too narrow, by our tests."], "caution": "Some of these results are doubtful; see the notes after them.", "structure": {"cell": {"a": 3.751, "c": 20.582}, "sites": [["Sr", "2a", 0, 0, 0], ["La", "4e", 0, 0, 0.1801], ["Al", "4e", 0, 0, 0.4107], ["O", "2b", 0, 0, 0.5], ["O", "4e", 0, 0, 0.2992], ["O", "8g", 0, 0.5, 0.099]], "relaxed_in": "r²SCAN", "starting_structure": "a calculated one from the Materials Project"}, "values": {"host_band_gap_eV": 4.38, "stable_charges": [1, 0], "further_charges_may_be_stable": true, "transition_levels": [{"charges": "+1/0", "above_valence_band_eV": 4.35, "below_conduction_band_eV": 0.02, "kind": "shallow donor"}], "formation_energy_with_fermi_level_at_valence_band_top_eV": {"+1": -3.23, "0": 1.13}, "formation_energy_with_fermi_level_in_mid_gap_eV": -1.04, "growth_for_these_energies": {"favours_the_defect": "most", "chemical_potentials_from_elements_at_0_K_eV": {"F": -6.15, "O": -5.63}, "in_equilibrium_with": ["the phases into which the crystal would decompose, in its place", "solid LaAlO₃ from the Materials Project", "solid SrLaAlO₄ from our own calculations", "solid LaAl₂ from the Materials Project", "solid SrF₂ from the Materials Project", "solid La₂O₃ from the Materials Project"]}}, "ground_state": {"method": "r²SCAN", "program": "our DFT code", "energy_above_hull_meV_per_atom": 8, "magnetic_order": "none"}, "notes_on_the_results": {"notes": ["Aligned by the mean electrostatic potential, HSE06's valence-band top lies 0.78 eV below r²SCAN's, and its conduction-band bottom 0.28 eV above r²SCAN's, whose gap is 3.31 eV with the supercell's settings. Unless it is said below, a deep level stays put while those edges move, so its depth changes by that edge's shift.", "The formation energies and levels are from single points in our DFT code with r²SCAN, at the same k-point, on the structures that VASP relaxed: the perfect cell's and the defect's at a charge of +1. The elements' energies are our DFT code's too, as the chemical potentials are. The structures, the spins, the orbitals that decide which states count and the band masses are VASP's. So are r²SCAN's own gap and band edges above.", "The level (+1/0) is shallow: no deeper state of its electron was found by a search that began in PBEsol, and a hydrogen-like model with a calculated band mass of 0.82 free-electron masses binds it by roughly 0.023 eV.", "At a charge of +1, it has 2 Al at 2.08 Å and 4 Sr at 2.68 Å, where O had 2 Al at 1.84 Å and 4 Sr at 2.65 Å.", "These energies put the crystal 8 meV per atom above its competing phases of other formulas, which is within the functional's error, so it is taken as level with them, which narrows the chemical potentials' range or fixes them.", "Much of the conduction-band bottom lies on La, whose 4f levels r²SCAN misplaces, so the defect's levels are less sure than usual. At a charge of −1 the extra electrons spread widely from each of the search's usual starting structures that settled in PBEsol, whose conduction band lies too low. So two distorted starting structures were relaxed again at a k-point where that band lies 0.47 eV higher. None gave a settled structure with those electrons localised in the gap. A DX centre isn't ruled out.", "F₂ and O₂ are taken as no richer than at 1000 K and 1 bar, and all else is at 0 K. With the Fermi level less than 3.23 eV above the valence-band top its energy is below zero, so it would form until it had pushed the Fermi level back. The supercell's shape and volume were held, and the strain around this F reaches its images, so the formation energies may be too high or too low.", "Only the nearest neighbours are listed, so longer bonds may be left out. HSE06 often makes so wide a gap too narrow, by a few tenths of an eV or, in the widest, by over 2 eV, so levels may lie further from one edge or both than is given, and one just inside the true gap may be missed. The edges' error also passes into the formation energies of charged states, and of those with a shallow or localised carrier."]}, "run_times": {"this_property": ["Our DFT code, r²SCAN single point (12 atoms, 72 k-points): 7 s on 4 vCPUs (Intel Xeon Platinum 8488C).", "Our DFT code, HSE06 single point with band energies (12 atoms, 49 k-points, bands at 4 k-points): 49 s on 16 vCPUs (AMD EPYC).", "Our DFT code, r²SCAN single point with band energies (12 atoms, 144 k-points, bands at 4 k-points): 8 s on 4 vCPUs (Intel Xeon).", "Our DFT code, r²SCAN DFPT Γ-point phonons, permittivity and Born charges with their ground state (12 atoms, 72 k-points, further k-points of its own for the field's response): 82 s on 4 vCPUs (Intel Xeon Platinum 8124M).", "pydefect, finite-size charge corrections, 8 runs: 2 to 3 s each on 4 vCPUs (AMD EPYC), summing to 23 s.", "Our DFT code, r²SCAN single point, 2 runs (108 atoms, 1 k-point): 72 s (charged cell) and 83 s on 4 vCPUs (Intel Xeon).", "Its runs, timed or not, include those on the perfect crystal, and any on an element, but not those behind its hull of competing phases."]}}